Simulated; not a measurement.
{"formula": "C3H3Cu3I3N3", "space_group": "Pnma", "property": "band gap", "method": {"name": "HSE06, without phonons or spin–orbit coupling, but for the values that name the coupling", "program": "dft", "known_error": "In our tests on 80 compounds of Cu or Ag, HSE06 missed the measured gap by 0.35 eV on average, and was usually too narrow."}, "notes": ["HSE06's band edges were sought on its k-mesh, at points where the ground state's bands lie at or near their edges, and where its own levels pointed to a narrower gap. So a place that symmetry doesn't fix is usually taken from those bands, and is only rough.", "The change that spin–orbit coupling makes to the gap is from HSE06 made self-consistent with it.", "Coordinates of k are in the reciprocal axes of the conventional cell.", "The remaining notes are on the crystal's structure and ground state.", "r²SCAN binds monovalent Cu in halides too weakly against divalent Cu and the metal, by 0.3 to 0.5 eV for each Cu atom in our tests against measurement. So it makes the real CuCl, CuBr and CuI unstable, and halides with less Cu too stable."], "values": {"band_gap_eV": 1.99, "gap_type": "indirect", "valence_top_at": "Γ", "conduction_bottom_at": "near k = (0.33, 0, 0)", "least_direct_gap_eV": 2.03, "least_direct_gap_at": "Γ", "band_gap_with_spin_orbit_eV": 1.82, "least_direct_gap_with_spin_orbit_eV": 1.87}, "structure": {"cell": {"a": 6.832, "b": 9.736, "c": 15.556}, "sites": [["Cu", "4c", 0.0295, 0.25, 0.0913], ["Cu", "8d", 0.0251, 0.0453, 0.3289], ["C", "4c", 0.4317, 0.25, 0.8506], ["C", "8d", 0.2443, 0.1337, 0.9459], ["N", "4c", 0.1784, 0.25, 0.9811], ["N", "8d", 0.1288, 0.629, 0.3808], ["H", "4c", 0.0368, 0.25, 0.7017], ["H", "8d", 0.1952, 0.037, 0.9729], ["I", "4c", 0.1542, 0.25, 0.4173], ["I", "8d", 0.1462, 0.0278, 0.1705]], "relaxed_in": "r²SCAN+rVV10", "starting_structure": "a measured one from the Crystallography Open Database"}, "ground_state": {"method": "r²SCAN+rVV10", "program": "dft", "energy_above_hull_meV_per_atom": 157, "band_gap_eV": 0.94, "band_gap_with_spin_orbit_eV": 0.86, "magnetic_order": "none"}, "run_times": {"this_property": ["HSE06 single point with band energies, 2 runs (60 atoms): 52 s (4 k-points, bands at 2 k-points) and 2.2 min (6 k-points, bands at 7 k-points) on 32 vCPUs (Intel Xeon).", "HSE06+SOC single point with band energies (60 atoms, 4 k-points, bands at 2 k-points): 8.2 min on 32 vCPUs (Intel Xeon).", "Together these used 6.0 vCPU-hours."]}}